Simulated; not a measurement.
{"formula": "CaHgTi2O6", "space_group": "C2/c", "property": "Bader charges", "method": {"name": "r²SCAN, with Bader's analysis of the density", "program": "our DFT code", "known_error": "In our tests on over 100 crystals, our DFT code's and VASP's mean charges of an element differed by 0.01 e in the median, and by about 0.3 e at most, in perchlorates, where our DFT code's match a calculation with all the electrons."}, "notes": ["Sites are numbered by element in the order of the structure's list, and are given only where an element's atoms differ by 0.05 e or more.", "A Bader charge is not an oxidation state: in a salt it's usually smaller, and in an alloy it also counts how the atoms share the space.", "Our own script averages the atoms' charges, and gives any maximum of the density on a bond between two like atoms of a non-metal or metalloid to those atoms.", "The values leave out spin–orbit coupling.", "The remaining notes are on the crystal's structure and ground state.", "In a wide-gap oxide of Ti, V, Nb, Ta, Mo or W, the gap in r²SCAN is typically 0 to 15% below the measured edge of absorption, by our tests."], "values": {"mean_charges_e": {"Ca": 1.65, "Hg": 1.03, "Ti": 2.27, "O": -1.2}, "charges_of_unlike_sites_e": {"O1": -1.12, "O2": -1.25, "O3": -1.23}, "mean_basin_volumes_Å3": {"Ca": 12.3, "Hg": 21.5, "Ti": 7.8, "O": 15.8}}, "structure": {"cell": {"a": 9.544, "b": 10.654, "c": 6.253, "beta": 115.11}, "sites": [["Ca", "4e", 0, 0.092, 0.25], ["Hg", "4e", 0, 0.7527, 0.25], ["Ti", "8f", 0.1544, 0.4235, 0.2013], ["O", "8f", 0.1131, 0.2581, 0.1102], ["O", "8f", 0.1129, 0.4554, 0.4624], ["O", "8f", 0.1411, 0.0665, 0.662]], "relaxed_in": "r²SCAN", "starting_structure": "a calculated one from the Alexandria database"}, "ground_state": {"method": "r²SCAN", "program": "our DFT code", "energy_above_hull_meV_per_atom": 55, "magnetic_order": "none"}, "run_times": {"this_property": ["Our DFT code, r²SCAN single point with Bader charges (20 atoms, 144 k-points): 17 s on 16 vCPUs (Intel Xeon)."]}}